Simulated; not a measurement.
{"formula": "Pr3NiGa10", "space_group": "Pmmm", "property": "phonon-limited electrical resistivity", "method": {"name": "Harmonic phonons and their coupling to the electrons by linear response in r²SCAN, without spin–orbit coupling, and then the Boltzmann equation, whose result our own script scales to the converged plasma energy", "program": "our DFT code", "known_error": "In our tests it gave 0.35 to 1.6 times the measured resistivities of 37 compounds, and typically 0.85 times, but no crystal in those tests has 4f moments."}, "notes": ["The mesh of phonons stands for a supercell 13 Å wide. The electrons' smearing of 0.4 eV, with which the phonons were calculated, can hide a weak charge-density wave. For the sums over the Fermi surface, the phonons and their coupling were interpolated onto a much denser mesh.", "The resistivity that is given without an axis is the inverse of the conductivity's mean over directions, the mean free path is a mean too, and the plasma energy a root mean square.", "The 4f moments of Pr, which would scatter the carriers too, are left out.", "In our tests on 20 superconductors, λ in r²SCAN was typically 1.5 times the value inferred from experiment.", "The remaining notes are on the crystal's structure and ground state.", "Pr is calculated as trivalent, with its 4f electrons held in the core, so their moment and levels are left out. Its PAW file is pslibrary's, regenerated with an added f projector that was set by agreement with VASP."], "caution": "Some of these results are doubtful; see the notes after them.", "values": {"resistivity_300K_microohm_cm": 36, "resistivity_by_axis_300K_microohm_cm": {"a": 25, "b": 31, "c": 95}, "resistivity_rise_300K_percent_per_K": 0.35, "resistivity_77K_microohm_cm": 7.1, "resistivity_of_8nm_wire_along_best_of_three_axes_300K_microohm_cm": 45, "current_weighted_mean_free_path_300K_nm": 8.2, "drude_lifetime_300K_fs": 11, "electronic_thermal_conductivity_by_wiedemann_franz_300K_W_per_m_K": 20, "plasma_energy_eV": 3.6, "plasma_energy_by_axis_eV": {"a": 4.1, "b": 4.1, "c": 2.1}, "root_mean_square_fermi_speed_1e6_m_per_s": 0.64, "states_of_both_spins_at_fermi_level_per_eV_per_atom": 0.24, "electron_phonon_coupling_lambda": 0.39, "transport_electron_phonon_coupling": 0.4, "phonon_energy_below_which_half_of_the_transport_coupling_lies_meV": 11, "phonon_energy_below_which_half_of_the_resistivity_at_77K_lies_meV": 9.8}, "structure": {"cell": {"a": 4.263, "b": 4.282, "c": 15.202}, "sites": [["Pr", "1a", 0, 0, 0], ["Pr", "2s", 0.5, 0, 0.2518], ["Ni", "1d", 0.5, 0, 0.5], ["Ga", "2q", 0, 0, 0.4161], ["Ga", "2r", 0, 0.5, 0.1583], ["Ga", "2r", 0, 0.5, 0.3177], ["Ga", "2t", 0.5, 0.5, 0.0809], ["Ga", "2t", 0.5, 0.5, 0.4159]], "relaxed_in": "r²SCAN", "starting_structure": "a calculated one from the Materials Project"}, "ground_state": {"method": "r²SCAN", "program": "our DFT code", "energy_above_hull_meV_per_atom": 0, "magnetic_order_without_4f_moments": "none"}, "notes_on_the_results": {"notes": ["The density of states is averaged over much less than 0.1 eV, and a mean over that range differs from it.", "In μΩ cm, the resistivity is 1207 times the transport coupling, λ_tr, over the square of the plasma energy in eV, times 0.98 for how fully 300 K excites the phonons, and times 0.97 for the rest: the current favours the states that scatter least, and the bands change within kT of the Fermi level. The rise with temperature and the value at 77 K are by Ziman's formula, which at 77 K lay 10 to 80% above the full Boltzmann equation in our tests.", "The wire is a square one along a, the best of three directions at right angles, whose walls scatter every electron diffusely. Wires in other directions may differ: in our two tests on cubic metals, they gave up to 7% more in NiAl, and about twice as much in ReO₃.", "The mean free path isn't scaled to the converged plasma energy, and its convergence with the mesh for the Fermi surface wasn't checked. With an eighth of the points on the mesh for the Fermi surface, the resistivity comes out within 1%, and the wire's differs by under 1%. The full mesh's density of states is within 3% of the converged one. The phonons' own mesh wasn't refined. The phonons were calculated directly at none of the wavevectors that would double the primitive cell, so an instability there could be missed."]}, "run_times": {"this_property": ["Our DFT code, r²SCAN single point (14 atoms, 32 k-points): 10 s on 4 vCPUs (Intel Xeon).", "Our DFT code, r²SCAN single point (14 atoms, 324 k-points): 27 s on 16 vCPUs (Intel Xeon).", "Our DFT code, r²SCAN relaxation (14 atoms, 140 k-points, 4 steps): 14 s on 16 vCPUs (Intel Xeon).", "Our DFT code, r²SCAN DFPT electron–phonon coupling with its ground state, Boltzmann resistivity and Eliashberg equations (14 atoms, 243 k-points, 9-point q-mesh, 4,608-point fine k- and q-mesh): 53 min on 60 vCPUs (Intel Xeon).", "Together these used 53 vCPU-hours."]}}